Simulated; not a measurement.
{"formula": "LuAuIn", "space_group": "P-62m", "property": "Mössbauer parameters", "of": {"nucleus": "197Au"}, "method": {"name": "r²SCAN", "program": "dft", "known_error": "Those of linear gold(I) were 11 to 38% too small, and those of square-planar gold(III) up to 1.9 mm/s off, most of all where the measured one is near zero."}, "notes": ["Spin–orbit coupling is left out, which can move the gradients at and beside Lu, Au and In. In our tests it moved some heavy elements' by next to nothing, and Bi's in Bi₂Se₃ by over half.", "The line was fitted to shifts from −1.47 to +2.45 mm/s, so one outside that range may be further off."], "caution": "Some of these results are doubtful; see the notes after them.", "values": {"sites": {"Au1": {"isomer_shift_mm_per_s": null, "quadrupole_splitting_mm_per_s": 1.78, "Vzz_1e21_V_per_m2": 16.8, "asymmetry": 0, "Vzz_axis": "along c"}, "Au2": {"isomer_shift_mm_per_s": null, "quadrupole_splitting_mm_per_s": 1.93, "Vzz_1e21_V_per_m2": 18.2, "asymmetry": 0, "Vzz_axis": "along c"}}}, "structure": {"cell": {"a": 7.67, "c": 3.847}, "sites": [["Lu", "3f", 0.4015, 0, 0], ["Au", "1a", 0, 0, 0], ["Au", "2d", "1/3", "2/3", 0.5], ["In", "3g", 0.735, 0, 0.5]], "relaxed_in": "r²SCAN", "starting_structure": "a calculated one from the Materials Project"}, "ground_state": {"method": "r²SCAN", "program": "dft", "energy_above_hull_meV_per_atom": 0, "magnetic_order": "none"}, "notes_on_the_results": {"notes": ["The parameters are for atoms at rest. Velocities are for the γ ray of 77.3 keV. The splitting has the sign of eQVzz, for the ground level's tabulated quadrupole moment Q of +547 mb (Stone, IAEA, INDC(NDS)-0833, 2021). A site's number counts its element's sites in the structure's order.", "At Au1 the isomer shift comes out as +4.49 mm/s.", "At Au1, a coarser mesh of k-points changes the quadrupole splitting by 0.14 mm/s.", "At Au2 the isomer shift comes out as +4.82 mm/s.", "By Löwdin's projections in the DFT code, Au1's d orbitals hold 9.54 electrons, and dxy + dx²−y² − (dxz + dyz)/2 − dz² is −0.01, with z along the axis of Vzz; Au2's d orbitals hold 9.53 electrons, and dxy + dx²−y² − (dxz + dyz)/2 − dz² is −0.02, with z along the axis of Vzz. These counts move charge from anions to cations, so they compare only between sites with like neighbours, and to about 0.03 electron. A positive imbalance makes Vzz more positive, but uneven p orbitals, which aren't counted, often outweigh it.", "The isomer shift is against a source in Pt, from the density at the nucleus by a straight line that is fitted to the measured shifts of 12 sites. It misses those by nearly a fifth of their range, so the shift isn't given as a value."]}, "run_times": {"this_property": ["r²SCAN single point with electric field gradients (9 atoms, 2,541 k-points): 3.5 min on 4 vCPUs (Intel Xeon).", "r²SCAN single point with electric field gradients on a coarser k-mesh as a check (9 atoms, 1,377 k-points): 59 s on 4 vCPUs (Intel Xeon).", "r²SCAN single point (9 atoms, 637 k-points): 63 s on 4 vCPUs (AMD EPYC).", "Together these used 22 vCPU-minutes."]}}